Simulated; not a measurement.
{"formula": "CrMn2GaC", "space_group": "P4/mmm", "property": "electric field gradients and quadrupole couplings", "method": {"name": "r²SCAN", "program": "dft", "known_error": "In our tests on 74 crystals, none a known magnet or with a U, 83 quadrupole couplings lay typically 10% from the measured ones, but small ones can be far off, and in four salts with nearly degenerate d orbitals Fe's Mössbauer splittings were mostly 1.6 to 3 times too large."}, "notes": ["The gradients are for atoms at rest. Vzz is the tensor's principal value of largest size. A coupling is the size of eQVzz/h, for the isotope's tabulated quadrupole moment Q (Stone, IAEA, INDC(NDS)-0833, 2021).", "The gradients are those of the magnetic state, whose order, uneven filling of the orbitals or slight distortion can give a site a gradient or an asymmetry that the structure's symmetry forbids. Where it makes a site's atoms differ, the largest is given. An NQR line leaves out the hyperfine field of that order, which would split it.", "The remaining notes are on the crystal's structure and ground state.", "r²SCAN puts the magnetic metals Cr, Fe and Co too low in energy beside many of their compounds, so one that has been made can seem unstable, most of all where that element is among its competing phases.", "r²SCAN can give a metal moments that are too large, or that the real one lacks, and can choose the wrong order."], "caution": "Some of these results are doubtful; see the notes after them.", "structure": {"cell": {"a": 3.961, "c": 3.872}, "sites": [["Cr", "1a", 0, 0, 0], ["Mn", "2e", 0, 0.5, 0.5], ["Ga", "1c", 0.5, 0.5, 0], ["C", "1b", 0, 0, 0.5]], "relaxed_in": "r²SCAN", "starting_structure": "a calculated one, made by putting other elements into a structure from the Materials Project or the Crystallography Open Database and relaxing it with the learned potential PET-OMat"}, "values": {"sites": {"Cr": {"Vzz_1e21_V_per_m2": -12.9, "asymmetry": 0.16, "isotope": "53Cr", "quadrupole_coupling_size_MHz": 46.7, "highest_NQR_line_MHz": 23.4}, "Mn": {"Vzz_1e21_V_per_m2": -10.8, "asymmetry": 0.23, "isotope": "55Mn", "quadrupole_coupling_size_MHz": 85.8, "highest_NQR_line_MHz": 25.5}, "Ga": {"Vzz_1e21_V_per_m2": -2.71, "asymmetry": 0.26, "Vzz_axis": "at right angles to c (towards a neighbouring Cr)", "isotope": "69Ga", "quadrupole_coupling_size_MHz": 11.2, "highest_NQR_line_MHz": 5.66}, "C": {"Vzz_1e21_V_per_m2": -1.2, "asymmetry": 0.66}}}, "ground_state": {"method": "r²SCAN", "program": "dft", "energy_above_hull_meV_per_atom": 11, "magnetic_order": "antiferromagnetic"}, "notes_on_the_results": {"notes": ["By Löwdin's projections, Ga's p orbital along the axis of Vzz holds 0.92 electrons, and the two across it 0.90 each on average. These counts move charge from anions to cations, so they compare only between sites with like neighbours, and to about 0.03 electron. In our tests an imbalance of under 0.2 electron followed the gradient poorly.", "At Cr, Mn and C, a coarser mesh of k-points may change the gradient by up to a quarter, or by 0.04 × 10²¹ V/m² where it is small.", "The remaining notes are on the crystal's structure and ground state.", "The crystal's relaxation began in space group P4/mbm with 10 atoms in the primitive cell, and ended within 0.03 Å of the higher symmetry of space group P4/mmm.", "In its magnetic order, a distortion strains the crystal by up to 1.9%, which is averaged out in the structure that is given."]}, "run_times": {"this_property": ["r²SCAN single point with electric field gradients, 2 runs (20 atoms, spin-polarised): 41 s (392 k-points) and 58 s (768 k-points) on 16 vCPUs (AMD EPYC).", "r²SCAN single point (20 atoms, 512 k-points, spin-polarised): 57 s on 16 vCPUs (AMD EPYC).", "Together these used 42 vCPU-minutes."]}}